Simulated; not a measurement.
{"formula": "K3Bi3SnO8", "space_group": "R-3m", "property": "refractive index and optical absorption", "method": {"name": "r²SCAN with spin–orbit coupling, by independent particles, with the shift that would give HSE06's gap without the coupling, and without excitons, local fields or phonons", "program": "dft", "known_error": "In our tests it missed 15 measured gaps of compounds of Tl, Pb or Bi by 0.4 eV on average, mostly too low, and eight refractive indices were 4% too high."}, "notes": ["Each transition is smeared by 0.1 eV, which limits how well an onset is placed.", "The remaining notes are on the crystal's structure and ground state.", "The gap in r²SCAN is typically 20 to 30% too narrow, by our tests.", "With spin–orbit coupling a gap in r²SCAN is usually too narrow, so it needn't be nearer the real one than the gap without."], "values": {"refractive_index_at_long_wavelengths": 2.17, "electronic_permittivity": 4.72, "refractive_index_at_589_nm": 2.3, "refractive_index_at_589_nm_by_polarisation": {"across c": 2.39, "along c": 2.12}, "birefringence_at_long_wavelengths": 0.233, "birefringence_at_589_nm": 0.269, "abbe_number": null, "onset_of_direct_absorption_at_1_per_μm_eV": 3.04, "onset_above_band_gap_eV": 1.02, "onset_of_direct_absorption_at_10_per_μm_eV": 3.42, "direct_absorption_at_589_nm_per_μm": 0, "efficiency_of_an_ideal_solar_cell_0.5_μm_thick_by_direct_absorption_percent": 4.1}, "structure": {"cell": {"a": 7, "c": 18.871}, "sites": [["K", "9d", 0.5, 0, 0.5], ["Bi", "9e", 0.5, 0, 0], ["Sn", "3a", 0, 0, 0], ["O", "6c", 0, 0, 0.266], ["O", "18h", 0.1472, 0.8528, 0.0599]], "relaxed_in": "r²SCAN", "starting_structure": "a calculated one from the Alexandria database"}, "ground_state": {"method": "r²SCAN", "program": "dft", "energy_above_hull_meV_per_atom": 103, "magnetic_order": "none"}, "notes_on_the_results": {"notes": ["Every transition is moved up by 0.69 eV, which without the coupling would make the least direct gap 2.79 eV, as in HSE06. The coupling narrows r²SCAN's least direct gap by 0.30 eV, to 1.80 eV, which the shift makes 2.49 eV. It narrows r²SCAN's band gap by 0.29 eV, and the same change turns the 2.31 eV in HSE06 into 2.02 eV.", "Direct absorption that is under 1 per μm, but can still matter in a thick piece, begins at the least direct gap of 2.49 eV.", "Some polarisation reaches 1 per μm at 2.98 eV, and at 3.15 eV all of them do, a spread of 0.17 eV. By axis, it is first reached at 3.15 eV across c and 2.98 eV along c.", "Up to 9 eV, the mean ε₂, smoothed by 0.1 eV, has peaks of 4.4 at 4.0 eV, 9.4 at 5.1 eV and 4.0 at 6.6 eV.", "The mean index rises by 0.1259 from 656 to 486 nm, for an Abbe number of 10.4, which doesn't count, since the crystal absorbs at or near those wavelengths.", "Sunlight (AM1.5G) offers 14.1 mA/cm² above the band gap of 2.02 eV, of which a film 500 nm thick on a mirror, with no reflection at its front, absorbs 2.6 by direct transitions. With only the radiative loss of a perfect absorber with that gap, a film's efficiency would be 4.1%. With so indirect a gap a real film also absorbs with a phonon's help, as silicon does, and could be far more efficient.", "Without the coupling, by the same functional and shift, absorption would reach 1 per μm at 3.39 eV, which is 1.08 eV above its band gap of 2.31 eV; the spread between polarisations would be 0.45 eV; the index at 589 nm would be 2.21; a film's efficiency would be 1.8%."]}, "run_times": {"this_property": ["r²SCAN single point (15 atoms, 50 k-points): 3 s on 4 vCPUs (AMD EPYC).", "HSE06 single point with band energies (15 atoms, 50 k-points, bands at 2 k-points): 25 s on 16 vCPUs (Intel Xeon).", "r²SCAN+SOC single point with band energies (15 atoms, 50 k-points, with a search for the band edges over many further k-points): 10 s on 16 vCPUs (Intel Xeon).", "r²SCAN+SOC single point with independent-particle optics (15 atoms, 4×4×4 k-mesh, 16×16×16 k-mesh for the optics, 242 bands): 9.9 min on 16 vCPUs (Intel Xeon).", "r²SCAN single point with independent-particle optics (15 atoms, 4×4×4 k-mesh, 16×16×16 k-mesh for the optics, 121 bands): 1.8 min on 16 vCPUs (Intel Xeon).", "r²SCAN single point with independent-particle optics (15 atoms, 4×4×4 k-mesh, 121 bands, k·p interpolation between the k-points): 23 s on 4 vCPUs (AMD EPYC).", "Together these used 3.3 vCPU-hours."]}}